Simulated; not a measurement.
{"formula": "Y6Ag5Bi", "space_group": "Immm", "property": "plasma frequency and Fermi velocity", "method": {"name": "r²SCAN", "program": "The DFT code and BoltzTraP2 26.3.1", "known_error": "In our tests on 28 metals, its plasma frequencies missed the measured ones by 13% in the median and were mostly too high, most of all in the magnets Fe and FeSn, at 1.7 and 2.6 times the measured."}, "notes": ["BoltzTraP2 interpolated the bands from 2236 irreducible k-points. The sums over the Fermi surface are at 300 K, without spin–orbit coupling. The plasma frequency is Drude's, unscreened. All electrons are taken to have one mean free path λ, which isn't calculated. Correlations that make electrons heavier are left out."], "structure": {"cell": {"a": 5.166, "b": 7.317, "c": 15.716}, "sites": [["Y", "4g", 0, 0.2399, 0], ["Y", "8l", 0, 0.2545, 0.3292], ["Ag", "2b", 0, 0.5, 0.5], ["Ag", "4i", 0, 0, 0.1661], ["Ag", "4j", 0.5, 0, 0.3256], ["Bi", "2c", 0.5, 0.5, 0]], "relaxed_in": "r²SCAN", "starting_structure": "a calculated one from the Alexandria database"}, "values": {"plasma_frequency_eV": 2.6, "rms_fermi_velocity_1e5_m_per_s": 3.01, "resistivity_times_mean_free_path_1e-16_ohm_m2": 23.7, "lowest_plasma_frequency_eV": 2.42, "highest_plasma_frequency_eV": 2.82, "resistivity_times_mean_free_path_along_best_axis_1e-16_ohm_m2": 21.6, "resistivity_times_mean_free_path_along_worst_axis_1e-16_ohm_m2": 25.8}, "ground_state": {"method": "r²SCAN", "program": "dft", "energy_above_hull_meV_per_atom": 58, "magnetic_order": "none"}, "notes_on_the_results": {"notes": ["The plasma frequency is 2.82 eV along c, 2.56 along a and 2.42 along b, with a root mean square of 2.60. On their own k-mesh, these sums have 0.71 states per eV and atom at the Fermi level.", "The resistivity times λ is 21.6 × 10⁻¹⁶ Ω m² along c, 24.2 along a and 25.8 along b, with a harmonic mean of 23.7."]}, "run_times": {"this_property": ["r²SCAN single point with band energies, 10 runs (12 atoms, 160 k-points): from 9 s (bands at 50 k-points) to 53 s (bands at 1,118 k-points) on 16 vCPUs (AMD EPYC), summing to 5.5 min.", "BoltzTraP2, band interpolation and Boltzmann transport, 5 runs (12 atoms, 7 bands): from 3 s (162 irreducible k-points) to 29 s (2,236 irreducible k-points) on 4 vCPUs (Intel Xeon), summing to 46 s.", "Together these used 91 vCPU-minutes."]}}